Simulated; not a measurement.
{"property": "core-level binding energies and their shifts (XPS)", "surface": "bare W(110)", "species": "What this step leaves on the surface.", "step": "Dissociative adsorption, on bare W(110): SiH₂Cl₂ dissociates at its bond to Cl", "equation": "SiH₂Cl₂ → SiH₂Cl* + Cl*", "notation": "A star marks what is bound to the surface.", "molecules": ["SiH₂Cl₂, dichlorosilane (DCS)"], "structure_from": "r²SCAN+rVV10 in our DFT code relaxed it, after a search with a learned potential. In that functional the step's energy is -3.97 eV, where a negative one is downhill. That doesn't show that the step occurs, and the product may have lower forms.", "series": ["Core levels after a step on several surfaces: SiH₂Cl₂ dissociates at its bond to Cl, changing the surface", "Core levels after a step on bare W(110): a precursor of Si dissociates at its bond to Cl, changing the rest of the precursor", "Core levels after a step on bare W(110): SiH₂Cl₂ loses one Cl after another, the first as it arrives from the gas, changing the number of ligands already lost"], "slab": "The slab was cut from the bulk crystal, with 4 atomic layers. The lowest 2 are held at the bulk's places. Here its cell has 64 W, Si, 2 H and 2 Cl in all, on 1.13 nm², which makes 0.88 of the added species per nm².", "definition": "A binding energy is the energy that takes one electron out of that atom's core shell, with the other electrons relaxed and the nuclei held, as in the main line of an X-ray photoelectron spectrum (XPS). It counts from the Fermi level. For a shift from a gas, the clean face's work function is added. A shift is this line less the other, so that a positive one is a higher binding energy. Its initial-state part is the change in the depth of the shell's Kohn–Sham level without a hole, and its final-state part is the rest, which is negative where the hole is better screened. Satellites, multiplets and vibrations are left out.", "method": "Plane-wave PAW DFT in VASP 6.6.1, in r²SCAN, RPBE and PBEsol, all on that one structure, with a cutoff of 450 eV, real-space projectors, Gaussian smearing of 0.15 eV, a Γ-centred 3×3 mesh, and the Coulomb kernel cut off across the vacuum. The PAW files are W_sv_GW, Si_GW, H and Cl_GW. Each energy is the difference of two self-consistent total energies, with and without the hole (ΔSCF). The hole is spherical and has no spin, and the rest of the core is frozen. The runs have no spin. The electron goes to the Fermi level. Our own classical correction, for a charge and its mirror image with the calculated dipole, takes out the repulsion of the hole's periodic images. Charges are Bader's, from critic2, and count the hole's own. They're only a rough guide to a shift, since a hole makes its atom's basin swell, and the border between two atoms of one element moves easily. So a species' gain of Bader electrons overstates what the hole draws from the slab, most of all where its atom is bonded to the surface. A bond here is a distance within about 0.4 Å of the sum of two covalent radii. For H that is 0.3 Å, but one of the species' that bridges to the surface stays bonded until it's about a fifth further off than in the free molecule.", "scale": "The calculation gives only differences, so each functional is made to match one measured line of each element, which no shift depends on: Si 2p3/2 at 107.1 eV in SiH4 gas (our estimate from the 107.3 eV that Ozaki et al., 2016 give for Si 2p, which we take for the doublet's centre); Cl 2p3/2 at 207.39 eV in HCl gas (as given by Beach, 1985); W 4f7/2 at 31.4 eV from the Fermi level in tungsten (as given by the X-Ray Data Booklet).", "known_errors": "Our lab check was on faces of metals, clean and with atoms or small molecules. r²SCAN missed 19 measured shifts of the substrate's own top atoms by 0.07 eV on average, or 20% of their mean size (RPBE by 0.06 eV and PBEsol by 0.06 eV), and by 0.1 at most, and had the right sign in 15 of the 15 of 0.2 eV or more. It missed 34 binding energies by 0.20 eV on average, or 0.05% (RPBE by 0.26 eV and PBEsol by 0.27 eV), and by 0.7 at most. In a change of those from one species or surface to another it missed by 0.29 eV, or 23% of the changes' mean size. That met our own marks. It had no case like this one, with such a species on this sort of substrate, so these values' errors may be larger. On the molecules by which we chose the PAW files, r²SCAN's shifts differed on average from those of all-electron PySCF, whose whole core relaxes, by 0.18 eV for Si (7%; 6 molecules; 0.11 eV in the final-state part alone), 0.09 eV for Cl (3%; 7 molecules; 0.03 eV in the final-state part alone) and 0.07 eV for W (1%; 4 molecules; 0.03 eV in the final-state part alone). In tests on Al, Cu or Ru, a line moved by 0.02 eV on average and 0.07 at most with the holes twice as far apart, at the same coverage (6 holes, in PBEsol); by 0.01 eV on average and 0.02 at most with a finer k-mesh (6 holes, in PBEsol); by 0.04 eV on average and 0.14 at most with a cutoff of 600 eV and exact projectors (6 holes, in r²SCAN). At the top of a tall species the holes' distance moved one by 0.11 eV. No thicker slab of a metal was tested. No shift of a surface species from a free molecule was checked against measurements, and such a one also has the error of the face's vacuum level. The lines are for this coverage, and include the field of the species in the other cells. In three PBEsol tests outside metals, a quarter of the coverage moved a line by 0.14 to 0.37 eV, or 14 to 27% of the species' change to the vacuum level. A line also depends on its structure: bonds 0.02 Å shorter moved one molecule's Hf 4f by 0.22 eV.", "substrate": {"about": "Its own lines are of a hole in a supercell of 64 atoms of the bulk crystal, at the slab's calculated lattice. The scales' crystals have lattices of their own, so even a pure metal's line can differ a little from the one that sets its scale.", "binding_energy_eV": {"W 4f7/2": {"r²SCAN": 31.39, "RPBE": 31.39, "PBEsol": 31.39}}, "clean_face's_work_function_eV": {"r²SCAN": 4.92, "RPBE": 4.68, "PBEsol": 4.92}, "work_function_with_the_species_in_r²SCAN_eV": 4.81}, "lines": [{"line": "Si 2p3/2", "atom": "Si1", "which_is": "Si in ClH2Si, bonded to 2 H and Cl, and to 3 W of the surface", "atoms_like_it_with_itself": 1, "bond_lengths_ang": {"H": [1.76, 1.77], "Cl": [2.05], "surface W": [2.47, 2.47, 2.64]}, "height_over_the_clean_face's_outermost_heavy_atom_ang": 1.9, "binding_energy_eV": {"r²SCAN": 100.43, "RPBE": 100.42, "PBEsol": 100.48}, "shifts": [{"from": "free SiH2Cl2's Si bonded to 2 H and 2 Cl", "eV": {"r²SCAN": -3.5, "RPBE": -3.59, "PBEsol": -3.34}, "initial-state_part_in_r²SCAN_eV": 0.02, "final-state_part_in_r²SCAN_eV": -3.52}], "in_r²SCAN": {"bader_charge_without_and_with_the_hole_e": [1.11, 0.25], "species'_gain_of_bader_electrons_with_the_hole": 1.15, "correction_for_the_hole's_images_already_included_eV": 0.0}}, {"line": "Cl 2p3/2", "atom": "Cl2", "which_is": "Cl, bonded to 3 W of the surface", "atoms_like_it_with_itself": 1, "bond_lengths_ang": {"surface W": [2.5, 2.57, 2.57]}, "height_over_the_clean_face's_outermost_heavy_atom_ang": 1.9, "binding_energy_eV": {"r²SCAN": 199.63, "RPBE": 199.66, "PBEsol": 199.69}, "shifts": [{"from": "free SiH2Cl2's Cl bonded to Si", "eV": {"r²SCAN": -1.91, "RPBE": -2.04, "PBEsol": -1.85}, "initial-state_part_in_r²SCAN_eV": 1.56, "final-state_part_in_r²SCAN_eV": -3.47}], "in_r²SCAN": {"bader_charge_without_and_with_the_hole_e": [-0.63, -0.12], "species'_gain_of_bader_electrons_with_the_hole": 0.53, "correction_for_the_hole's_images_already_included_eV": 0.0}}, {"line": "Cl 2p3/2", "atom": "Cl3", "which_is": "Cl in ClH2Si, bonded to Si", "atoms_like_it_with_itself": 1, "bond_lengths_ang": {"Si": [2.05]}, "height_over_the_clean_face's_outermost_heavy_atom_ang": 3.9, "binding_energy_eV": {"r²SCAN": 199.42, "RPBE": 199.44, "PBEsol": 199.41}, "shifts": [{"from": "free SiH2Cl2's Cl bonded to Si", "eV": {"r²SCAN": -2.11, "RPBE": -2.27, "PBEsol": -2.13}, "initial-state_part_in_r²SCAN_eV": 0.3, "final-state_part_in_r²SCAN_eV": -2.41}], "in_r²SCAN": {"bader_charge_without_and_with_the_hole_e": [-0.74, -0.06], "species'_gain_of_bader_electrons_with_the_hole": 0.71, "correction_for_the_hole's_images_already_included_eV": -0.1}}, {"line": "W 4f7/2", "atom": "W4", "which_is": "surface W bonded to H and 10 W, and to Si of the species", "atoms_like_it_with_itself": 2, "bond_lengths_ang": {"H": [1.81], "W": "2.71 to 3.24", "species Si": [2.47]}, "height_over_the_clean_face's_outermost_heavy_atom_ang": 0.1, "binding_energy_eV": {"r²SCAN": 31.13, "RPBE": 31.14, "PBEsol": 31.13}, "shifts": [{"from": "the substrate's own line", "eV": {"r²SCAN": -0.26, "RPBE": -0.25, "PBEsol": -0.26}, "initial-state_part_in_r²SCAN_eV": -0.22, "final-state_part_in_r²SCAN_eV": -0.04}], "in_r²SCAN": {"bader_charge_without_and_with_the_hole_e": [0.14, -0.5], "correction_for_the_hole's_images_already_included_eV": 0.0}}, {"line": "W 4f7/2", "atom": "W5", "which_is": "surface W bonded to 10 W, and to Si of the species", "atoms_like_it_with_itself": 1, "bond_lengths_ang": {"W": "2.72 to 3.18", "species Si": [2.64]}, "height_over_the_clean_face's_outermost_heavy_atom_ang": 0.1, "binding_energy_eV": {"r²SCAN": 31.11, "RPBE": 31.12, "PBEsol": 31.13}, "shifts": [{"from": "the substrate's own line", "eV": {"r²SCAN": -0.28, "RPBE": -0.28, "PBEsol": -0.26}, "initial-state_part_in_r²SCAN_eV": -0.13, "final-state_part_in_r²SCAN_eV": -0.15}], "in_r²SCAN": {"bader_charge_without_and_with_the_hole_e": [0.08, -0.53], "correction_for_the_hole's_images_already_included_eV": 0.0}}, {"line": "W 4f7/2", "atom": "W6", "which_is": "surface W bonded to 10 W, and to Cl of the species", "atoms_like_it_with_itself": 3, "bond_lengths_ang": {"W": "2.69 to 3.20", "species Cl": [2.57]}, "height_over_the_clean_face's_outermost_heavy_atom_ang": 0.0, "binding_energy_eV": {"r²SCAN": 31.26, "RPBE": 31.26, "PBEsol": 31.27}, "shifts": [{"from": "the substrate's own line", "eV": {"r²SCAN": -0.13, "RPBE": -0.13, "PBEsol": -0.12}, "initial-state_part_in_r²SCAN_eV": 0.06, "final-state_part_in_r²SCAN_eV": -0.19}], "in_r²SCAN": {"bader_charge_without_and_with_the_hole_e": [0.09, -0.46], "correction_for_the_hole's_images_already_included_eV": 0.0}}], "agreement_of_the_functionals": {"shifts_whose_sign_they_agree_on": 6, "shifts_whose_sign_they_disagree_on": 0, "their_mean_span": "0.10 eV, or 8% of the shifts' mean size"}, "clean_face's_top_atoms'_binding_energies_in_r²SCAN_eV": ["W bonded to 10 W, 0.0 Å deep: 31.16", "W bonded to 14 W, 2.2 Å deep: 31.40"], "structure": {"about": "In Å, with z along the outward normal. The atoms with lines are numbered, and the rest of the species and the slab's nearest atoms follow.", "cell_ang": [[10.951, 0.0, 0.0], [-3.65, 10.325, 0.0], [0.0, 0.0, 21.0]], "atoms": ["Si1 0.00 0.00 0.00", "Cl2 -3.38 2.39 0.04", "Cl3 -0.01 0.00 2.05", "W4 -1.24 -1.11 -1.83", "W5 1.55 -1.10 -1.83", "W6 -4.86 1.48 -1.85", "H 0.47 1.70 -0.03", "H -1.44 -1.02 -0.03", "W 0.64 1.54 -1.83", "W -2.08 1.47 -1.88", "W -3.02 4.09 -1.85", "W -7.56 1.50 -1.90", "W -5.77 0.20 -4.07", "W -3.93 2.78 -4.04", "W 0.62 -2.38 -4.05", "W 2.45 0.21 -4.05", "W 2.44 -3.67 -1.89", "W 4.27 -1.08 -1.89", "W -2.12 -2.39 -4.08", "W -3.96 -1.10 -1.90", "W -0.28 -3.70 -1.90", "W -0.28 0.20 -4.08", "W -5.81 4.11 -1.89", "W 3.35 -2.37 -4.05", "W -6.66 2.78 -4.05", "W -3.02 0.20 -4.04", "W -3.03 -3.67 -1.90", "W 3.37 -6.22 -1.90"]}, "run_times": ["the ground state of a slab in VASP, in PBEsol and then RPBE and then r²SCAN (69 atoms): 8,656 s on 16 vCPUs (Intel Xeon).", "a core hole of a slab in VASP, in PBEsol and then RPBE and then r²SCAN, 6 runs (69 atoms): 3,573 to 11,470 s each on 16 vCPUs (AMD EPYC, Intel Xeon)."]}